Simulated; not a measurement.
{"formula": "PtAg4Au7", "space_group": "P-1", "property": "Bader charges", "method": {"name": "r²SCAN, with Bader's analysis of the density", "program": "our DFT code", "known_error": "In our tests on over 100 crystals, our DFT code's and VASP's mean charges of an element differed by 0.01 e in the median, and by about 0.3 e at most, in perchlorates, where our DFT code's match a calculation with all the electrons."}, "notes": ["A Bader charge is not an oxidation state: in a salt it's usually smaller, and in an alloy it also counts how the atoms share the space.", "Our own script averages the atoms' charges, and gives any maximum of the density on a bond between two like atoms of a non-metal or metalloid to those atoms.", "Electrons between the atoms, as in an electride, count as an atom's unless the density has a maximum there.", "The values leave out spin–orbit coupling."], "values": {"mean_charges_e": {"Pt": -0.23, "Ag": 0.25, "Au": -0.11}, "mean_basin_volumes_Å3": {"Pt": 18.2, "Ag": 15.4, "Au": 18.0}}, "structure": {"cell": {"a": 5.777, "b": 6.463, "c": 6.492, "alpha": 72.85, "beta": 77.56, "gamma": 63.48}, "sites": [["Pt", "1a", 0, 0, 0], ["Ag", "2i", 0.1669, 0.3326, 0.6657], ["Ag", "2i", 0.4157, 0.8337, 0.6674], ["Au", "1d", 0.5, 0, 0], ["Au", "2i", 0.0849, 0.1644, 0.33], ["Au", "2i", 0.2476, 0.5046, 0.0011], ["Au", "2i", 0.3309, 0.6676, 0.3342]], "relaxed_in": "r²SCAN", "starting_structure": "a calculated one from the Alexandria database"}, "ground_state": {"method": "r²SCAN", "program": "our DFT code", "energy_above_hull_meV_per_atom": 12, "magnetic_order": "none"}, "run_times": {"this_property": ["Our DFT code, r²SCAN single point with Bader charges (12 atoms, 504 k-points): 31 s on 16 vCPUs (AMD EPYC)."]}}